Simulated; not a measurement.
{"formula": "C9H8CuN4O3", "space_group": "P-1", "property": "effective masses", "method": {"name": "r²SCAN+rVV10 without spin–orbit coupling or phonons, as the bare bands' conductivity masses, averaged over each edge's carriers at 300 K", "program": "The DFT code and BoltzTraP2 26.3.1", "known_error": "We have no test on magnets or on bands as narrow as its electrons' and holes', whose masses depend strongly on the functional, and whose real carriers often hop as small polarons."}, "notes": ["A carrier's mass is the harmonic mean over directions.", "The distance to the next band is the least at one k-point, among the states within 0.1 eV of the edge.", "A density-of-states mass is that of one band with both spins which would hold as many carriers.", "The moments are held in their order, which a real crystal may have lost at 300 K. Another order, even of nearly the same energy, can halve or double a heavy mass.", "Values are capped at 50 mₑ. A heavier mass is only rough, and the interpolation's noise can make it far too light.", "Coordinates of k are in the reciprocal axes of the conventional cell.", "The remaining notes are on the crystal's structure and ground state.", "r²SCAN makes azides too stable beside N₂. So an azide can seem stable though the real one would release energy by giving off N₂.", "Without a U, the gap in r²SCAN+rVV10 of a compound with moments on an open d shell can be several times too narrow.", "r²SCAN+rVV10 can choose the wrong magnetic order, or give one to a crystal that really has none."], "caution": "Some of these results are doubtful; see the notes after them.", "values": {"electron_mass_mₑ": 48, "electron_masses_by_direction_mₑ": {"at 8° from a": 20, "at 6° from [111]": "over 50", "at 15° from [01−1]": "over 50"}, "electron_density_of_states_mass_mₑ": 13, "effective_density_of_conduction_states_at_300_K_per_cm3": 1.1e+21, "conduction_bottom_at": "near k = (0.25, 0.26, −0.59)", "distance_to_the_next_conduction_band_of_its_spin_eV": 0.01, "distance_to_the_conduction_bottom_of_the_other_spin_eV": 0.67, "hole_mass_mₑ": 13, "hole_masses_by_direction_mₑ": {"along a": 4.4, "at 24° from the normal to the ac plane": "over 50", "at 10° from [01−1]": "over 50"}, "hole_density_of_states_mass_mₑ": 6.9, "effective_density_of_valence_states_at_300_K_per_cm3": 4.5e+20, "valence_top_at": "zone-boundary point k = (0, 0.5, 0)", "distance_to_the_next_valence_band_of_its_spin_eV": 0.16, "distance_to_the_valence_top_of_the_other_spin_eV": 0.12}, "structure": {"cell": {"a": 6.203, "b": 8.555, "c": 10.511, "alpha": 101.64, "beta": 96.11, "gamma": 104.63}, "sites": [["Cu", "1a", 0, 0, 0], ["Cu", "1d", 0.5, 0, 0], ["C", "2i", 0.0516, 0.5656, 0.7395], ["C", "2i", 0.0883, 0.7368, 0.4439], ["C", "2i", 0.1258, 0.73, 0.8379], ["C", "2i", 0.1347, 0.3627, 0.5718], ["C", "2i", 0.1602, 0.8876, 0.5429], ["C", "2i", 0.1704, 0.5339, 0.2774], ["C", "2i", 0.204, 0.5131, 0.6644], ["C", "2i", 0.2416, 0.6864, 0.3676], ["C", "2i", 0.3296, 0.3144, 0.9206], ["O", "2i", 0.0286, 0.2105, 0.1235], ["O", "2i", 0.2735, 0.1377, 0.8909], ["O", "2i", 0.336, 0.794, 0.8721], ["N", "2i", 0.2164, 0.0078, 0.6259], ["N", "2i", 0.2595, 0.9682, 0.1147], ["N", "2i", 0.3018, 0.0452, 0.2284], ["N", "2i", 0.3394, 0.1151, 0.3369], ["H", "2i", 0.2482, 0.3206, 0.5104], ["H", "2i", 0.1778, 0.3569, 0.9104], ["H", "2i", 0.2474, 0.0955, 0.7949], ["H", "2i", 0.2851, 0.489, 0.2186], ["H", "2i", 0.3748, 0.5933, 0.6778], ["H", "2i", 0.4169, 0.3594, 0.022], ["H", "2i", 0.4128, 0.7661, 0.3812], ["H", "2i", 0.4419, 0.363, 0.8557]], "relaxed_in": "r²SCAN+rVV10", "starting_structure": "a measured one from the Crystallography Open Database"}, "ground_state": {"method": "r²SCAN+rVV10", "program": "dft", "energy_above_hull_meV_per_atom": 319, "magnetic_order": "ferromagnetic", "kind_of_order_is_decided_in_this_method": false}, "notes_on_the_results": {"notes": ["Electrons, whose edge lies at a point near k = (0.25, 0.26, −0.59): 19.9 mₑ at 8° from a, 87 at 6° from [111] and 940 at 15° from [01−1], with a harmonic mean of 47.8. Their density-of-states mass, that of one band with both spins which would hold as many carriers as all their valleys do, is 12.7 mₑ. At the edge's own wavevector, the next band of its spin lies 0.14 eV higher. Among the states within 0.1 eV of the edge, that vertical distance falls to about 0.01 eV. The other spin's edge lies about 0.67 eV higher.", "Holes, whose edge lies at the zone-boundary point k = (0, 0.5, 0): 4.39 mₑ along a, 260 at 24° from the normal to the ac plane and 710 at 10° from [01−1], with a harmonic mean of 12.9. Their density-of-states mass, that of one band with both spins which would hold as many carriers as all their valleys do, is 6.89 mₑ. At the edge's own wavevector, the next band of its spin lies 0.28 eV lower. Among the states within 0.1 eV of the edge, that vertical distance falls to about 0.16 eV. The other spin's edge lies about 0.12 eV lower.", "HSE06 puts the conduction bottom at Γ, so the electrons' masses may differ from these.", "HSE06 puts the valence top at zone-boundary point k = (0, 0.5, −0.5), so the holes' masses may differ from these.", "The gap of these bands, 1.33 eV, is well under HSE06's, 3.30, but HSE06 can overstate the gaps of such compounds, so either may be the nearer.", "The remaining notes are on the crystal's structure and ground state.", "Its volume ends 7% smaller than in the measured structure from which it began. The calculation leaves out thermal and zero-point expansion.", "The magnetic order is undecided, since the lowest states are too close to rank with confidence."]}, "run_times": {"this_property": ["r²SCAN+rVV10 single point with band energies, 6 runs (50 atoms, 84 k-points, spin-polarised): from 42 s (bands at 1 k-point) to 2.4 min (bands at 320 k-points) on 16 vCPUs (AMD EPYC), summing to 8.6 min.", "BoltzTraP2, band interpolation and Boltzmann transport (50 atoms, 6 bands, 312 irreducible k-points): 4 s on 4 vCPUs (Intel Xeon).", "Together these used 2.3 vCPU-hours."]}}